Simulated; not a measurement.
{"formula": "Sr4Te3S", "space_group": "P2/c", "property": "band gap", "method": {"name": "HSE06, without phonons or spin–orbit coupling, but for the values that name the coupling", "program": "dft", "known_error": "In our tests on 150 semiconductors to which it gave 1 to 4 eV, HSE06 missed the measured gap by 0.3 eV on average, and was up to about 1 eV too narrow in ionic ones."}, "notes": ["The change that spin–orbit coupling makes to the gap is from HSE06 made self-consistent with it.", "In our tests on 16 gaps under 4 eV, HSE06 with the coupling was 0.2 eV narrower than measured on average, and it can be 1 eV narrower in an ionic crystal."], "structure": {"cell": {"a": 7.985, "b": 9.22, "c": 7.958, "beta": 109.52}, "sites": [["Sr", "4g", 0.2563, 0.1359, 0.0113], ["Sr", "4g", 0.2687, 0.3846, 0.4962], ["Te", "2e", 0, 0.1262, 0.25], ["Te", "2e", 0, 0.6234, 0.25], ["Te", "2f", 0.5, 0.8734, 0.25], ["S", "2f", 0.5, 0.3792, 0.25]], "relaxed_in": "r²SCAN+rVV10", "starting_structure": "a calculated one from the Alexandria database"}, "values": {"band_gap_eV": 2.46, "gap_type": "direct", "valence_top_at": "Γ", "conduction_bottom_at": "Γ", "least_direct_gap_eV": 2.46, "band_gap_with_spin_orbit_eV": 2.21, "least_direct_gap_with_spin_orbit_eV": 2.21}, "ground_state": {"method": "r²SCAN+rVV10", "program": "dft", "energy_above_hull_meV_per_atom": 38, "band_gap_eV": 2.07, "band_gap_with_spin_orbit_eV": 1.84, "magnetic_order": "none"}, "run_times": {"this_property": ["HSE06 single point with band energies (16 atoms, 20 k-points, bands at 3 k-points): 28 s on 32 vCPUs (AMD EPYC).", "HSE06 single point (16 atoms, 8 k-points): 19 s on 16 vCPUs (AMD EPYC).", "HSE06+SOC single point (16 atoms, 8 k-points): 88 s on 16 vCPUs (AMD EPYC).", "Together these used 43 vCPU-minutes."]}}